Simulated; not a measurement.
{"material": "monolayer GaS on W(110)", "family": "contacts to monolayer semiconductors", "design": {"channel": "GaS", "contact": "W", "face": null}, "system": "monolayer GaS on W(110)", "channel": "GaS", "contact": "W", "contact_structure": "bcc", "contact_face": "(110)", "method": "One unstrained sheet on a slab of the contact, relaxed in r²SCAN+rVV10 by our DFT code, with 0.1 eV of Gaussian smearing, from a structure that the learned potential PET-MAD had chosen and relaxed. The free sheet's HSE06 band edges, with spin–orbit shifts from r²SCAN in VASP, are placed by the electrostatic potential at the sheet's innermost atoms. The values are the cells' weighted mean.", "check_against_measurements": {"summary": "Against published spectra of 18 monolayers on clean conductors (such as those of Bruix et al.), hole barriers were 0.20 eV off (root mean square, and 0.64 at worst), and the change from one channel to another 0.13 eV off, while three monolayer transistors' electron barriers (Xing et al. and Liu et al.) were 0.16 to 0.63 eV under the calculated ones. The change from one contact to another is much less sure: in those spectra it was 0.23 eV off, no better than predicting no change (0.20), and in devices, mostly of thicker flakes that were calculated as one sheet, it was 0.34 eV off against 0.42, a gain that rests on one laboratory's series, with only 5 of 14 large calculated changes measured at half their size or more. One more measured contact gave no result, as its relaxation didn't settle. A later comparison, with one spectrum each of MoSSe, WSSe, PtTe₂, phosphorene, arsenene and PbI₂ (such as that of Sakano et al.), was worse: their hole barriers were 0.38 eV off (0.73 for phosphorene), and a change of channel 0.41 eV, against 0.73 for predicting none. Beyond those, only the dichalcogenides of Mo and W, PtSe₂, InSe and GaSe were compared. The other properties, the metallic compounds and most of the other contacts weren't.", "properties": {"electron barrier": {"bar": "missed, with an error of 0.23 eV in a change of contact in spectra, against 0.20 for predicting no change, though it met the bar in devices and, over all the spectra, for a change of channel", "least_change_taken_as_resolved": "0.45 eV"}, "hole barrier": {"bar": "missed, with an error of 0.23 eV in a change of contact in spectra, against 0.20 for predicting no change, though it met the bar in devices and, over all the spectra, for a change of channel", "least_change_taken_as_resolved": "0.45 eV"}}, "failed": {"a barrier's change between two contacts, against spectra": "an error in a change of 0.23 eV, against a bar of 0.40 and 0.20 for predicting no change, though it beat that against devices"}}, "limits": "This is an ideal, clean and static contact to an undoped sheet, unlike a metal that is evaporated straight onto one. The free sheet's edges are moved rigidly, which leaves out the contact's screening of the gap and the mixing of their states. Barriers read from transistors can be far lower. Only pure Fe, Co and Ni have spin, and no charge density wave is looked for, though a contact's free top layer can relax into one. The sheet can shift one thin slab's work function by up to about 0.3 eV.", "caution": "Some of these results are doubtful; see the notes after them.", "definitions": "The electron barrier is the sheet's conduction edge less the Fermi level, and the hole barrier the Fermi level less its valence edge. The spacing is between the two facing planes of atoms. The work of separation parts the two without letting either relax.", "free_sheet": {"structure": "GaSe type", "lattice_A": [3.576, 3.576], "ionisation_energy_eV": 6.808, "electron_affinity_eV": 3.534}, "values": {"electron_barrier_eV": 0.727, "hole_barrier_eV": 2.547, "work_function_of_slab_underside_eV": 5.042, "vacuum_level_change_on_adding_sheet_eV": -0.781, "rigid_work_of_separation_J_per_m2": 1.15, "spacing_between_outer_planes_A": 2.377}, "cells": [{"contact_thickness": "4 planes", "contact_strains": [-0.0002, -0.0204], "area_A2": 55.37, "weight": 0.5, "values": {"electron_barrier_eV": 0.756, "hole_barrier_eV": 2.518, "work_function_of_slab_underside_eV": 5.065, "vacuum_level_change_on_adding_sheet_eV": -0.773, "rigid_work_of_separation_J_per_m2": 1.172, "spacing_between_outer_planes_A": 2.357}, "largest_force_eV_per_A": 0.013, "structure_from_learned_potential": {"cell_A": [[0.0, 6.194, 0.0], [-8.94, -3.097, 0.0], [0.0, 0.0, 27.832]], "symbols": ["Ga", "Ga", "S", "S", "Ga", "Ga", "S", "S", "Ga", "Ga", "S", "S", "Ga", "Ga", "S", "S", "Ga", "Ga", "S", "S", "W", "W", "W", "W", "W", "W", "W", "W", "W", "W", "W", "W", "W", "W", "W", "W", "W", "W", "W", "W", "W", "W", "W", "W", "W", "W", "W", "W", "W", "W", "W", "W"], "positions_A": [[-15.266, 0.122, 19.733], [-15.269, 0.149, 17.292], [-15.247, 2.235, 20.714], [-15.277, 2.167, 16.105], [-11.662, 0.137, 19.759], [-11.602, 0.173, 17.313], [-11.689, 2.243, 20.756], [-11.579, 2.178, 16.095], [-13.457, 3.265, 19.626], [-13.428, 3.293, 17.122], [-13.468, 5.29, 20.8], [-13.423, 5.46, 16.123], [-8.133, 0.168, 19.682], [-8.152, 0.169, 17.164], [-8.11, 2.205, 20.826], [-7.959, 2.196, 15.904], [-9.864, 3.262, 19.704], [-9.77, 3.266, 17.179], [-9.87, 5.311, 20.832], [-9.96, 5.303, 15.929], [-6.682, -1.503, 13.674], [-4.472, 0.0, 13.579], [-6.73, 1.561, 13.627], [0.04, -0.032, 13.637], [-2.21, 1.561, 13.627], [-4.471, 3.048, 13.691], [-0.044, 3.064, 13.639], [-2.262, 4.688, 13.674], [-6.705, 3.097, 11.438], [-4.47, -1.548, 11.438], [-6.705, 0.0, 11.438], [0.0, 4.645, 11.438], [-2.235, 0.0, 11.438], [-4.47, 1.548, 11.438], [0.0, 1.548, 11.438], [-2.235, 3.097, 11.438], [-6.705, 1.548, 9.181], [-4.47, 3.097, 9.181], [-6.705, -1.548, 9.181], [0.0, 3.097, 9.181], [-2.235, 4.645, 9.181], [-4.47, 0.0, 9.181], [0.0, 0.0, 9.181], [-2.235, 1.548, 9.181], [-6.705, 0.0, 7.0], [-4.47, 1.548, 7.0], [-6.705, 3.097, 7.0], [0.0, 1.548, 7.0], [-2.235, 3.097, 7.0], [-4.47, -1.548, 7.0], [0.0, 4.645, 7.0], [-2.235, 0.0, 7.0]]}, "structure_after_dft": {"cell_A": [[0.0, 6.194, 0.0], [-8.94, -3.097, 0.0], [0.0, 0.0, 27.832]], "symbols": ["Ga", "Ga", "S", "S", "Ga", "Ga", "S", "S", "Ga", "Ga", "S", "S", "Ga", "Ga", "S", "S", "Ga", "Ga", "S", "S", "W", "W", "W", "W", "W", "W", "W", "W", "W", "W", "W", "W", "W", "W", "W", "W", "W", "W", "W", "W", "W", "W", "W", "W", "W", "W", "W", "W", "W", "W", "W", "W"], "positions_A": [[-15.156, -0.047, 19.75], [-15.189, -0.056, 17.339], [-15.146, 2.064, 20.721], [-15.245, 1.962, 16.132], [-11.581, -0.055, 19.739], [-11.566, -0.059, 17.329], [-11.584, 2.065, 20.691], [-11.532, 1.964, 16.136], [-13.375, 3.095, 19.613], [-13.39, 3.073, 17.138], [-13.368, 5.099, 20.804], [-13.384, 5.242, 16.097], [-8.04, -0.02, 19.686], [-8.107, -0.036, 17.214], [-8.018, 2.025, 20.806], [-7.888, 1.979, 15.936], [-9.744, 3.075, 19.664], [-9.712, 3.063, 17.186], [-9.782, 5.114, 20.797], [-9.93, 5.083, 15.916], [-6.687, -1.523, 13.699], [-4.47, 0.01, 13.633], [-6.728, 1.551, 13.695], [0.016, -0.017, 13.667], [-2.213, 1.549, 13.689], [-4.466, 3.018, 13.736], [-0.012, 3.077, 13.67], [-2.251, 4.672, 13.7], [-6.705, 3.097, 11.482], [-4.47, -1.548, 11.482], [-6.705, 0.0, 11.482], [0.0, 4.645, 11.482], [-2.235, 0.0, 11.482], [-4.47, 1.548, 11.482], [0.0, 1.548, 11.482], [-2.235, 3.097, 11.482], [-6.705, 1.548, 9.223], [-4.47, 3.097, 9.223], [-6.705, -1.548, 9.223], [0.0, 3.097, 9.223], [-2.235, 4.645, 9.223], [-4.47, 0.0, 9.223], [0.0, 0.0, 9.223], [-2.235, 1.548, 9.223], [-6.705, 0.0, 7.042], [-4.47, 1.548, 7.042], [-6.705, 3.097, 7.042], [0.0, 1.548, 7.042], [-2.235, 3.097, 7.042], [-4.47, -1.548, 7.042], [0.0, 4.645, 7.042], [-2.235, 0.0, 7.042]]}}, {"contact_thickness": "5 planes", "contact_strains": [-0.0002, -0.0204], "area_A2": 55.37, "weight": 0.5, "values": {"electron_barrier_eV": 0.698, "hole_barrier_eV": 2.577, "work_function_of_slab_underside_eV": 5.02, "vacuum_level_change_on_adding_sheet_eV": -0.789, "rigid_work_of_separation_J_per_m2": 1.128, "spacing_between_outer_planes_A": 2.396}, "largest_force_eV_per_A": 0.028, "structure_from_learned_potential": {"cell_A": [[0.0, 6.194, 0.0], [-8.94, -3.097, 0.0], [0.0, 0.0, 30.083]], "symbols": ["Ga", "Ga", "S", "S", "Ga", "Ga", "S", "S", "Ga", "Ga", "S", "S", "Ga", "Ga", "S", "S", "Ga", "Ga", "S", "S", "W", "W", "W", "W", "W", "W", "W", "W", "W", "W", "W", "W", "W", "W", "W", "W", "W", "W", "W", "W", "W", "W", "W", "W", "W", "W", "W", "W", "W", "W", "W", "W", "W", "W", "W", "W", "W", "W", "W", "W"], "positions_A": [[-15.384, 1.803, 21.914], [-15.385, 1.809, 19.406], [-15.373, 3.831, 23.077], [-15.371, 3.956, 18.371], [-11.762, 1.802, 21.93], [-11.738, 1.802, 19.419], [-11.777, 3.835, 23.081], [-11.831, 3.901, 18.293], [-13.573, 4.844, 22.006], [-13.565, 4.879, 19.575], [-13.58, 6.965, 22.973], [-13.555, 6.886, 18.377], [-8.226, 1.785, 22.01], [-8.234, 1.82, 19.547], [-8.196, 3.87, 23.057], [-8.275, 3.824, 18.298], [-10.001, 4.894, 21.988], [-10.022, 4.919, 19.5], [-10.022, 6.956, 23.083], [-9.921, 6.935, 18.236], [-6.725, -1.555, 15.858], [-4.46, 0.007, 15.861], [-6.679, 1.506, 15.949], [0.031, 0.039, 15.918], [-2.274, 1.509, 15.926], [-4.48, 3.148, 15.942], [-0.034, 3.124, 15.906], [-2.198, 4.626, 15.88], [-6.705, 3.097, 13.704], [-4.47, -1.548, 13.704], [-6.705, 0.0, 13.704], [0.0, 4.645, 13.704], [-2.235, 0.0, 13.704], [-4.47, 1.548, 13.704], [0.0, 1.548, 13.704], [-2.235, 3.097, 13.704], [-6.705, 1.548, 11.437], [-4.47, 3.097, 11.437], [-6.705, -1.548, 11.437], [0.0, 3.097, 11.437], [-2.235, 4.645, 11.437], [-4.47, 0.0, 11.437], [0.0, 0.0, 11.437], [-2.235, 1.548, 11.437], [-6.705, 0.0, 9.18], [-4.47, 1.548, 9.18], [-6.705, 3.097, 9.18], [0.0, 1.548, 9.18], [-2.235, 3.097, 9.18], [-4.47, -1.548, 9.18], [0.0, 4.645, 9.18], [-2.235, 0.0, 9.18], [-6.705, -1.548, 7.0], [-4.47, 0.0, 7.0], [-6.705, 1.548, 7.0], [0.0, 0.0, 7.0], [-2.235, 1.548, 7.0], [-4.47, 3.097, 7.0], [0.0, 3.097, 7.0], [-2.235, 4.645, 7.0]]}, "structure_after_dft": {"cell_A": [[0.0, 6.194, 0.0], [-8.94, -3.097, 0.0], [0.0, 0.0, 30.083]], "symbols": ["Ga", "Ga", "S", "S", "Ga", "Ga", "S", "S", "Ga", "Ga", "S", "S", "Ga", "Ga", "S", "S", "Ga", "Ga", "S", "S", "W", "W", "W", "W", "W", "W", "W", "W", "W", "W", "W", "W", "W", "W", "W", "W", "W", "W", "W", "W", "W", "W", "W", "W", "W", "W", "W", "W", "W", "W", "W", "W", "W", "W", "W", "W", "W", "W", "W", "W"], "positions_A": [[-15.334, 1.744, 21.87], [-15.363, 1.708, 19.388], [-15.298, 3.762, 23.04], [-15.319, 3.871, 18.358], [-11.674, 1.738, 21.864], [-11.649, 1.701, 19.379], [-11.714, 3.759, 23.032], [-11.73, 3.849, 18.314], [-13.506, 4.785, 21.976], [-13.513, 4.792, 19.571], [-13.506, 6.916, 22.898], [-13.506, 6.803, 18.378], [-8.151, 1.741, 22.012], [-8.162, 1.743, 19.587], [-8.114, 3.819, 23.057], [-8.256, 3.725, 18.292], [-9.925, 4.836, 22.0], [-9.956, 4.842, 19.565], [-9.961, 6.909, 23.059], [-9.816, 6.821, 18.238], [-6.718, -1.546, 15.873], [-4.47, 0.0, 15.866], [-6.685, 1.491, 15.968], [0.015, 0.038, 15.939], [-2.264, 1.502, 15.953], [-4.475, 3.147, 15.947], [-0.023, 3.125, 15.936], [-2.223, 4.643, 15.881], [-6.705, 3.097, 13.714], [-4.47, -1.548, 13.714], [-6.705, 0.0, 13.714], [0.0, 4.645, 13.714], [-2.235, 0.0, 13.714], [-4.47, 1.548, 13.714], [0.0, 1.548, 13.714], [-2.235, 3.097, 13.714], [-6.705, 1.548, 11.464], [-4.47, 3.097, 11.464], [-6.705, -1.548, 11.464], [0.0, 3.097, 11.464], [-2.235, 4.645, 11.464], [-4.47, 0.0, 11.464], [0.0, 0.0, 11.464], [-2.235, 1.548, 11.464], [-6.705, 0.0, 9.207], [-4.47, 1.548, 9.207], [-6.705, 3.097, 9.207], [0.0, 1.548, 9.207], [-2.235, 3.097, 9.207], [-4.47, -1.548, 9.207], [0.0, 4.645, 9.207], [-2.235, 0.0, 9.207], [-6.705, -1.548, 7.024], [-4.47, 0.0, 7.024], [-6.705, 1.548, 7.024], [0.0, 0.0, 7.024], [-2.235, 1.548, 7.024], [-4.47, 3.097, 7.024], [0.0, 3.097, 7.024], [-2.235, 4.645, 7.024]]}}], "notes_on_the_results": {"notes": ["the sheet is chemically bound, by over 1 J/m², so mixed states may lie in its gap, and the barriers only say where the free sheet's edges would lie"]}, "run_times": ["starting structure from the learned potential PET-MAD, 2 runs (52 to 60 atoms): 29 to 34 s each on 16 vCPUs (AMD EPYC).", "r²SCAN+rVV10 relaxation in our DFT code, 2 runs (52 to 60 atoms): 249 to 468 s each on 16 vCPUs (AMD EPYC).", "r²SCAN+rVV10 single point in our DFT code, 2 runs (52 to 60 atoms): 97 to 118 s each on 16 vCPUs (AMD EPYC).", "r²SCAN+rVV10 single points on the whole and its two parts in our DFT code, 2 runs (52 to 60 atoms): 144 to 296 s each on 16 vCPUs (AMD EPYC, Intel Xeon)."]}